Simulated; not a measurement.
{"material": "amorphous SiO₂/largely crystalline HfO₂ with an oxide layer of 75% B and 25% Ba", "family": "dipole layers between amorphous silica and largely crystalline hafnia", "design": {"dopant": "B", "codopant": "Ba", "share": 25}, "added_cations_1e14_per_cm2": {"B": 5.44, "Ba": 1.81}, "method": "Learned potentials made this structure. NEP89 quenched the two films, and PET-MAD relaxed them, and then, with every mass set to 25 u, melted the middle of the stack at 5000 K, held it at 3200 K for 4.5 ps, cooled it to 1400 K in 9 ps and then to 100 K, and relaxed it. r²SCAN at 500 eV (PAW, Γ point, dipole correction) then relaxed it for up to 12 steps, towards 0.12 eV/Å. Atoms tagged 0 stayed where the potentials put them, and those tagged 2 moved as one body. The undoped stacks' and crystalline oxides' values were calculated beforehand in the DFT code, with the same PAW files. A threshold shift is the vacuum step of a blank, which is the same stack with a layer of HfO₂, less this stack's.", "check_against_measurements": "This method missed its check: for six elements, differences between mean shifts were 0.32 V off, where 0.25 was allowed and predicting no change gives 0.44. That supports a large change's direction, and not its size. The other quantities are unchecked. No measured shift was compared for B. No measured shift was compared for Ba.", "limits": "There is no silicon channel, gate metal or fixed charge, and the layer was put at the interface by hand. The potentials have no explicit long-range electrostatics. PET-MAD's energies favour large dipoles more than r²SCAN's do, so it probably exaggerates differences between layers. The slab's free faces can set its gap. The melt's height is fixed by an assumed volume for each oxide, which the added thickness mostly repeats.", "note": "This is one small glass. Its step scatters from glass to glass by 0.6 to 1.2 V, depending on the layer, so only the mean of many is a prediction. A state's shares are as the DFT code divides it among the atoms, and another division would give other shares.", "zero_of_the_shifts": "The blank only adds HfO₂ to HfO₂, which should shift nothing, yet its vacuum step lies 0.26 ± 0.05 V from that of the stack with no layer, for an unknown cause. So the zero of these shifts is unsure by about that much, and those from the blank were mostly more negative than the measured ones.", "threshold_shift_of_all_cells_V": {"mean": -0.662, "standard_error": 0.083, "cells": 128, "mean_from_the_stack_with_no_layer": -0.397}, "r2SCAN": {"vacuum_step_hafnia_less_silica_eV": -0.213, "slab_gap_eV": 4.072, "highest_filled_state_shares": {"O": 0.95, "Si": 0.0, "Hf": 0.05, "Ba": 0.0, "B": 0.0}, "lowest_empty_state_shares": {"O": 0.42, "Si": 0.0, "Hf": 0.58, "Ba": 0.0, "B": 0.0}, "threshold_shift_V": -1.204, "largest_force_left_eV_per_angstrom": 0.029, "dopants": {"B": {"effective_coordination_number": 2.8, "oxygen_bond_angstrom": 1.352, "share_of_its_oxygens_on_Si": 0.38, "share_of_its_oxygens_on_Hf": 0.5}, "Ba": {"effective_coordination_number": 5.98, "oxygen_bond_angstrom": 2.763, "share_of_its_oxygens_on_Si": 0.69, "share_of_its_oxygens_on_Hf": 0.56}}, "Si_O_Si_bridges": 41, "oxygens_on_one_Si": 14, "O_O_bonds": 0}, "structure_from_the_learned_potentials": {"cell_angstrom": [10.5, 10.5, 29.0], "elements": "O O O O O O Si O O O O O Si Si O O Si O O Si O O Si Si O O O Si O Si Si O O O O O Si O O O Si O O Si Si Si O Si Si Si Si Si O O Si Si O O O O O Si O O Si O O O O O O O Hf O Hf Hf O Hf Hf Hf O Hf O O O O O O O Hf Hf O Hf Hf O O O O Hf O O O Hf O O O O Hf O O O O O Hf O O O Hf Hf Hf O Hf O O O Hf Hf O O O O O O O O O O Hf Hf O O O Hf O Ba O Ba B B B B O O O O O O O B O B O O", "tags": "1101110100001111010000111111010101100110101000101111100111111001100000012111212122221221212121112122112121121112211121111222212211221222212111221111111111111111111", "positions_angstrom": [[0.657, 4.276, 14.234], [3.564, 8.283, 11.421], [5.738, 10.232, 6.317], [4.494, 3.503, 15.823], [3.339, 9.614, 15.489], [4.068, 0.235, 10.83], [6.43, 6.566, 7.546], [0.085, 5.476, 11.75], [1.25, 0.537, 7.43], [0.655, 1.933, 5.31], [3.642, 8.702, 6.756], [6.142, 5.999, 9.067], [7.504, 1.269, 13.017], [6.329, 5.636, 10.593], [10.047, 1.379, 9.134], [6.058, 8.994, 11.608], [0.728, 7.141, 7.947], [2.293, 1.817, 9.473], [9.621, 7.134, 5.4], [8.644, 1.46, 8.285], [10.139, 5.967, 7.704], [3.02, 0.403, 5.638], [3.826, 2.037, 16.013], [9.991, 8.162, 13.164], [6.227, 7.246, 13.57], [7.634, 2.408, 9.151], [10.033, 6.743, 13.979], [10.206, 5.221, 13.336], [0.461, 9.756, 5.205], [7.028, 7.888, 12.32], [0.999, 1.764, 8.467], [4.851, 5.947, 11.214], [2.16, 6.698, 7.294], [0.688, 7.269, 9.551], [9.132, 1.109, 12.764], [4.944, 6.432, 6.831], [1.363, 0.512, 5.814], [4.998, 2.345, 9.716], [8.491, 8.458, 12.633], [7.773, 0.113, 8.059], [3.832, 1.207, 9.559], [8.379, 9.39, 5.888], [6.961, 0.153, 13.964], [7.14, 9.61, 6.945], [4.124, 10.233, 6.695], [3.674, 7.267, 7.466], [6.774, 1.533, 11.55], [10.28, 2.947, 6.295], [0.888, 6.702, 11.049], [6.141, 6.658, 15.081], [3.702, 6.932, 10.598], [6.517, 2.534, 10.303], [1.219, 0.99, 12.933], [0.056, 8.493, 7.351], [9.87, 8.713, 5.898], [4.519, 9.517, 11.801], [6.794, 7.83, 16.031], [2.387, 6.09, 10.958], [6.587, 4.07, 10.895], [6.998, 5.288, 15.194], [10.378, 9.497, 13.997], [9.252, 5.818, 6.348], [8.962, 2.128, 6.833], [7.354, 6.638, 11.304], [10.309, 0.607, 13.767], [9.746, 4.379, 5.704], [3.961, 7.389, 9.061], [6.796, 8.162, 7.609], [7.65, 5.815, 6.753], [4.055, 0.388, 8.188], [0.745, 3.134, 7.61], [0.582, 8.006, 11.968], [5.155, 6.849, 22.265], [1.663, 6.84, 20.266], [3.665, 1.14, 18.971], [10.408, 7.766, 19.519], [5.154, 2.965, 23.738], [6.768, 5.906, 19.486], [3.404, 4.261, 23.368], [3.979, 5.109, 16.96], [1.655, 2.965, 23.741], [6.906, 9.512, 23.366], [10.405, 0.482, 21.98], [6.904, 3.011, 21.784], [1.545, 9.145, 19.578], [5.157, 8.217, 23.736], [5.154, 0.157, 23.79], [8.766, 4.466, 13.214], [3.403, 3.01, 21.783], [0.482, 3.143, 15.965], [3.405, 9.511, 23.366], [5.94, 5.328, 17.669], [6.902, 4.261, 23.368], [10.116, 3.389, 19.469], [3.592, 3.208, 18.413], [1.825, 1.349, 19.954], [3.405, 0.483, 21.976], [7.097, 2.767, 17.545], [8.653, 6.847, 22.266], [10.408, 8.261, 21.78], [9.668, 9.42, 18.622], [8.778, 1.949, 20.178], [10.405, 9.509, 23.367], [1.368, 4.17, 19.836], [3.406, 5.734, 21.979], [8.596, 6.938, 20.185], [5.271, 7.232, 20.18], [1.654, 6.847, 22.264], [10.108, 4.549, 17.401], [6.964, 0.457, 19.083], [8.118, 6.503, 17.575], [8.655, 8.216, 23.737], [8.654, 0.158, 23.795], [6.905, 2.553, 19.535], [2.207, 10.485, 17.444], [8.826, 3.505, 15.414], [10.406, 3.009, 21.786], [6.34, 9.336, 19.897], [0.648, 0.231, 18.674], [3.351, 4.341, 19.98], [2.24, 2.289, 16.013], [5.156, 1.598, 22.266], [3.406, 8.26, 21.781], [1.654, 5.407, 23.791], [5.154, 5.407, 23.793], [7.827, 4.528, 16.924], [1.654, 1.597, 22.268], [8.656, 2.966, 23.741], [10.476, 2.089, 17.941], [5.086, 1.765, 20.202], [8.651, 5.407, 23.794], [6.903, 5.733, 21.978], [2.844, 2.792, 12.276], [6.908, 8.262, 21.78], [1.654, 8.215, 23.735], [6.907, 0.485, 21.978], [1.656, 0.156, 23.794], [3.227, 7.918, 19.479], [10.404, 4.261, 23.37], [3.268, 8.352, 17.489], [4.423, 9.736, 19.56], [8.206, 4.333, 19.258], [8.657, 1.598, 22.269], [10.402, 5.733, 21.98], [7.418, 0.382, 16.47], [1.797, 4.988, 16.742], [4.832, 4.033, 13.335], [7.282, 7.521, 17.282], [0.691, 5.515, 17.378], [2.027, 1.932, 12.611], [2.955, 9.462, 16.806], [3.511, 5.938, 18.752], [10.282, 1.348, 15.169], [4.593, 6.255, 15.399], [5.552, 4.401, 20.052], [6.816, 8.264, 18.327], [4.15, 9.801, 13.317], [4.541, 1.126, 17.153], [3.879, 10.382, 14.501], [0.489, 6.719, 17.91], [8.268, 3.622, 14.153], [7.259, 2.752, 13.772], [4.153, 1.226, 14.612]]}, "structure_after_r2SCAN": {"cell_angstrom": [10.5, 10.5, 29.0], "elements": "O O O O O O Si O O O O O Si Si O O Si O O Si O O Si Si O O O Si O Si Si O O O O O Si O O O Si O O Si Si Si O Si Si Si Si Si O O Si Si O O O O O Si O O Si O O O O O O O Hf O Hf Hf O Hf Hf Hf O Hf O O O O O O O Hf Hf O Hf Hf O O O O Hf O O O Hf O O O O Hf O O O O O Hf O O O Hf Hf Hf O Hf O O O Hf Hf O O O O O O O O O O Hf Hf O O O Hf O Ba O Ba B B B B O O O O O O O B O B O O", "tags": "1101110100001111010000111111010101100110101000101111100111111001100000012111212122221221212121112122112121121112211121111222212211221222212111221111111111111111111", "positions_angstrom": [[0.527, 4.573, 14.223], [3.636, 8.454, 11.431], [5.738, 10.232, 6.317], [4.349, 3.921, 15.798], [3.174, 10.074, 15.439], [4.031, 0.411, 10.827], [6.43, 6.566, 7.546], [-0.005, 5.731, 11.753], [1.25, 0.537, 7.43], [0.655, 1.933, 5.31], [3.642, 8.702, 6.756], [6.142, 5.999, 9.067], [7.452, 1.531, 13.053], [6.331, 5.761, 10.612], [10.05, 1.364, 9.125], [6.068, 9.272, 11.567], [0.728, 7.141, 7.947], [2.312, 1.893, 9.419], [9.621, 7.134, 5.4], [8.644, 1.46, 8.285], [10.139, 5.967, 7.704], [3.02, 0.403, 5.638], [3.683, 2.454, 15.959], [9.953, 8.46, 13.135], [6.127, 7.549, 13.496], [7.656, 2.434, 9.158], [9.972, 7.051, 13.962], [10.093, 5.524, 13.334], [0.461, 9.756, 5.205], [6.997, 8.133, 12.271], [0.999, 1.764, 8.467], [4.845, 6.065, 11.218], [2.16, 6.698, 7.294], [0.701, 7.343, 9.535], [9.077, 1.413, 12.787], [4.944, 6.432, 6.831], [1.363, 0.512, 5.814], [5.026, 2.438, 9.628], [8.458, 8.711, 12.571], [7.773, 0.113, 8.059], [3.852, 1.303, 9.51], [8.379, 9.39, 5.888], [6.928, 0.434, 14.028], [7.14, 9.61, 6.945], [4.124, 10.233, 6.695], [3.674, 7.267, 7.466], [6.716, 1.707, 11.579], [10.28, 2.947, 6.295], [0.862, 6.916, 11.08], [5.971, 7.041, 15.032], [3.703, 7.078, 10.639], [6.519, 2.652, 10.286], [1.156, 1.327, 13.007], [0.056, 8.493, 7.351], [9.87, 8.713, 5.898], [4.524, 9.74, 11.822], [6.573, 8.249, 15.959], [2.366, 6.314, 11.082], [6.604, 4.191, 10.879], [6.858, 5.688, 15.168], [10.326, 9.8, 13.966], [9.252, 5.818, 6.348], [8.962, 2.128, 6.833], [7.302, 6.847, 11.278], [10.239, 0.921, 13.813], [9.746, 4.379, 5.704], [3.961, 7.389, 9.061], [6.796, 8.162, 7.609], [7.65, 5.815, 6.753], [4.055, 0.388, 8.188], [0.745, 3.134, 7.61], [0.538, 8.266, 11.928], [4.968, 7.43, 22.244], [1.493, 7.37, 20.239], [3.506, 1.665, 18.956], [10.235, 8.286, 19.475], [4.968, 3.546, 23.717], [6.594, 6.424, 19.458], [3.218, 4.842, 23.347], [3.822, 5.54, 16.949], [1.468, 3.547, 23.719], [6.72, 10.093, 23.344], [10.218, 1.063, 21.958], [6.718, 3.592, 21.762], [1.376, 9.659, 19.538], [4.971, 8.798, 23.715], [4.968, 0.738, 23.769], [8.635, 4.797, 13.224], [3.216, 3.591, 21.762], [0.326, 3.537, 16.002], [3.218, 10.092, 23.344], [5.771, 5.812, 17.638], [6.716, 4.842, 23.347], [9.935, 3.912, 19.46], [3.423, 3.752, 18.385], [1.654, 1.875, 19.914], [3.218, 1.064, 21.955], [6.942, 3.287, 17.558], [8.466, 7.428, 22.245], [10.222, 8.843, 21.758], [9.505, 9.943, 18.567], [8.601, 2.491, 20.159], [10.219, 10.09, 23.346], [1.181, 4.698, 19.804], [3.22, 6.315, 21.958], [8.399, 7.526, 20.158], [5.111, 7.79, 20.135], [1.468, 7.428, 22.242], [9.914, 5.04, 17.371], [6.762, 1.008, 19.097], [7.903, 7.016, 17.559], [8.469, 8.797, 23.716], [8.468, 0.739, 23.774], [6.719, 3.097, 19.538], [2.037, 10.973, 17.384], [8.681, 3.868, 15.435], [10.219, 3.59, 21.765], [6.178, 9.851, 19.851], [0.509, 0.726, 18.631], [3.161, 4.889, 19.96], [2.103, 2.712, 15.939], [4.97, 2.179, 22.244], [3.22, 8.842, 21.76], [1.468, 5.988, 23.77], [4.968, 5.988, 23.771], [7.687, 5.017, 16.911], [1.468, 2.178, 22.246], [8.47, 3.548, 23.72], [10.327, 2.601, 17.923], [4.887, 2.337, 20.181], [8.465, 5.988, 23.773], [6.717, 6.314, 21.957], [2.74, 3.118, 12.237], [6.722, 8.843, 21.759], [1.468, 8.797, 23.714], [6.721, 1.066, 21.957], [1.469, 0.738, 23.772], [3.07, 8.44, 19.444], [10.217, 4.842, 23.349], [3.128, 8.862, 17.465], [4.259, 10.271, 19.536], [8.034, 4.882, 19.263], [8.47, 2.18, 22.248], [10.216, 6.315, 21.959], [7.338, 0.87, 16.533], [1.612, 5.438, 16.733], [4.783, 4.295, 13.345], [7.068, 8.027, 17.224], [0.511, 5.992, 17.354], [1.939, 2.272, 12.64], [2.796, 9.954, 16.766], [3.347, 6.458, 18.713], [10.163, 1.67, 15.213], [4.429, 6.635, 15.327], [5.372, 4.942, 20.026], [6.648, 8.87, 18.214], [4.143, 10.135, 13.312], [4.379, 1.59, 17.139], [3.799, 10.774, 14.459], [0.303, 7.204, 17.88], [8.165, 3.934, 14.162], [7.188, 3.033, 13.769], [4.066, 1.63, 14.564]]}, "run_times": ["melt and quench of 2 cells with the learned potential PET-MAD, 64 runs (163 atoms): 2,264 to 5,945 s each on 4 vCPUs (AMD EPYC, Intel Xeon).", "r²SCAN relaxation, 128 runs (163 atoms): 100 to 1,123 s each on 16 vCPUs (AMD EPYC, Intel Xeon).", "HSE06 single point, 4 runs (163 atoms): 363 to 443 s each on 16 vCPUs (AMD EPYC)."]}